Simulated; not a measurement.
{"formula": "BaCuScS3", "space_group": "Cmcm", "property": "effective masses", "method": {"name": "r²SCAN without spin–orbit coupling or phonons, as the bare bands' conductivity masses, averaged over each edge's carriers at 300 K", "program": "The DFT code and BoltzTraP2 26.3.1"}, "notes": ["A carrier's mass is the harmonic mean over directions.", "The distance to the next band is the least at one k-point, among the states within 0.1 eV of the edge.", "Coordinates of k are in the reciprocal axes of the conventional cell.", "The remaining notes are on the crystal's structure and ground state.", "r²SCAN puts Cu's and Ag's filled d levels too high, so such a compound's gap is typically 0.6 to 1.1 eV too narrow, and can close."], "caution": "Some of these results are doubtful; see the notes after them.", "structure": {"cell": {"a": 3.894, "b": 13.446, "c": 9.805}, "sites": [["Ba", "4c", 0, 0.256, 0.25], ["Cu", "4c", 0, 0.5328, 0.25], ["Sc", "4a", 0, 0, 0], ["S", "4c", 0, 0.9375, 0.25], ["S", "8f", 0, 0.3732, 0.5545]], "relaxed_in": "r²SCAN", "starting_structure": "a calculated one from the Open Quantum Materials Database"}, "values": {"electron_mass_mₑ": 0.73, "electron_masses_by_direction_mₑ": {"along a": 0.41, "along b": 1.2, "along c": 1.2}, "electron_density_of_states_mass_mₑ": 0.82, "effective_density_of_conduction_states_at_300_K_per_cm3": 1.9e+19, "conduction_bottom_at": "zone-boundary point k = (0, 1, 0)", "distance_to_the_next_conduction_band_eV": 0.32, "hole_mass_mₑ": 0.84, "hole_masses_by_direction_mₑ": {"along a": 0.43, "along c": 1.2, "along b": 2.4}, "hole_density_of_states_mass_mₑ": 0.97, "effective_density_of_valence_states_at_300_K_per_cm3": 2.4e+19, "valence_top_at": "Γ", "distance_to_the_next_valence_band_eV": 0.1}, "ground_state": {"method": "r²SCAN", "program": "dft", "energy_above_hull_meV_per_atom": 0, "magnetic_order": "none"}, "notes_on_the_results": {"notes": ["The gap of these bands, 1.06 eV, is well under HSE06's with spin–orbit coupling, 1.77, so their edges may be other states than the real ones, or have other shapes.", "The remaining notes are on the crystal's structure and ground state.", "The crystal's relaxation began in space group Pnma with 24 atoms in the primitive cell, and ended within 0.03 Å of the higher symmetry of space group Cmcm."], "on_the_method": {"known_error": "These bands' gap is far from HSE06's, which our tests don't cover, and a light band's mass can then be off by a factor of two or more."}}, "run_times": {"this_property": ["r²SCAN single point with band energies (12 atoms, 48 k-points, bands at 64 k-points): 17 s on 4 vCPUs (AMD EPYC).", "r²SCAN single point with band energies, 4 runs (12 atoms, 48 k-points): from 9 s (bands at 141 k-points) to 14 s (bands at 320 k-points) on 16 vCPUs (AMD EPYC), summing to 48 s.", "BoltzTraP2, band interpolation and Boltzmann transport (12 atoms, 6 bands, 405 irreducible k-points): 5 s on 4 vCPUs (AMD EPYC).", "Together these used 14 vCPU-minutes."]}}